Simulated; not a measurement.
{"formula": "Rb5I4Cl", "space_group": "Immm", "property": "electric field gradients and quadrupole couplings", "method": {"name": "r²SCAN+rVV10", "program": "dft", "known_error": "In our tests on 74 crystals, 83 quadrupole couplings of various elements lay typically 10% from the measured ones, and within 25% four times in five, though small ones can be far off."}, "notes": ["The gradients are for atoms at rest. Vzz is the tensor's principal value of largest size. A coupling is the size of eQVzz/h, for the isotope's tabulated quadrupole moment Q (Stone, IAEA, INDC(NDS)-0833, 2021). A site's number counts its element's sites in the structure's order.", "Spin–orbit coupling is left out, which can move the gradients at and beside I. In our tests it moved some heavy elements' by next to nothing, and Bi's in Bi₂Se₃ by over half.", "The remaining notes are on the crystal's structure and ground state.", "The gap of a halide in r²SCAN+rVV10 is typically 25 to 35% too narrow, by our tests.", "With spin–orbit coupling a gap in r²SCAN+rVV10 is usually too narrow, so it needn't be nearer the real one than the gap without."], "caution": "Some of these results are doubtful; see the notes after them.", "values": {"sites": {"Rb1": {"Vzz_1e21_V_per_m2": 2.35, "asymmetry": 0.27, "isotope": "87Rb", "quadrupole_coupling_size_MHz": 7.59, "highest_NQR_line_MHz": 3.84}, "Rb2": {"Vzz_1e21_V_per_m2": 0.62, "asymmetry": 0.28, "isotope": "87Rb", "quadrupole_coupling_size_MHz": 2.01, "highest_NQR_line_MHz": 1.02}, "Rb3": {"Vzz_1e21_V_per_m2": -0.75, "asymmetry": 0.85, "isotope": "87Rb", "quadrupole_coupling_size_MHz": 2.42, "highest_NQR_line_MHz": 1.35}, "I1": {"Vzz_1e21_V_per_m2": 1.31, "asymmetry": 0.5, "isotope": "127I", "quadrupole_coupling_size_MHz": 21.8, "highest_NQR_line_MHz": 6.26}, "I2": {"Vzz_1e21_V_per_m2": 1.2, "asymmetry": 0.18, "isotope": "127I", "quadrupole_coupling_size_MHz": 20.0, "highest_NQR_line_MHz": 5.97}, "Cl": {"Vzz_1e21_V_per_m2": -1.01, "asymmetry": 0.29, "Vzz_axis": "along c", "isotope": "35Cl", "quadrupole_coupling_size_MHz": 2.0, "highest_NQR_line_MHz": 1.01}}}, "structure": {"cell": {"a": 5.029, "b": 7.187, "c": 25.373}, "sites": [["Rb", "2a", 0, 0, 0], ["Rb", "4i", 0, 0, 0.2037], ["Rb", "4i", 0, 0, 0.413], ["I", "4j", 0.5, 0, 0.1003], ["I", "4j", 0.5, 0, 0.3072], ["Cl", "2d", 0.5, 0, 0.5]], "relaxed_in": "r²SCAN+rVV10", "starting_structure": "a calculated one from the Alexandria database"}, "ground_state": {"method": "r²SCAN+rVV10", "program": "dft", "energy_above_hull_meV_per_atom": 15, "magnetic_order": "none"}, "notes_on_the_results": {"notes": ["By Löwdin's projections, Cl's p orbital along the axis of Vzz holds 1.94 electrons, and the two across it 1.94 each on average. These counts move charge from anions to cations, so they compare only between sites with like neighbours, and to about 0.03 electron. In our tests an imbalance of under 0.2 electron followed the gradient poorly.", "Where the asymmetry is near 1, Vzz's sign and axis say little."]}, "run_times": {"this_property": ["r²SCAN+rVV10 single point with electric field gradients (10 atoms, 96 k-points): 43 s on 4 vCPUs (Intel Xeon).", "r²SCAN+rVV10 single point (10 atoms, 96 k-points): 57 s on 4 vCPUs (Intel Xeon).", "Together these used 6.7 vCPU-minutes."]}}